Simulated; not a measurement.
{"formula": "ZnS", "space_group": "F-43m", "property": "Bader charges", "method": {"name": "r²SCAN, with Bader's analysis of the density", "program": "our DFT code", "known_error": "In our tests on over 100 crystals, our DFT code's and VASP's mean charges of an element differed by 0.01 e in the median, and by about 0.3 e at most, in perchlorates, where our DFT code's match a calculation with all the electrons."}, "notes": ["A Bader charge is not an oxidation state: in a salt it's usually smaller, and in an alloy it also counts how the atoms share the space.", "Our own script averages the atoms' charges, and gives any maximum of the density on a bond between two like atoms of a non-metal or metalloid to those atoms.", "The remaining notes are on the crystal's structure and ground state.", "The gap in r²SCAN is typically 20 to 30% too narrow, by our tests."], "values": {"mean_charges_e": {"Zn": 0.96, "S": -0.96}, "mean_basin_volumes_Å3": {"Zn": 13.1, "S": 26.0}}, "structure": {"cell": {"a": 5.39}, "sites": [["Zn", "4a", 0, 0, 0], ["S", "4c", 0.25, 0.25, 0.25]], "relaxed_in": "r²SCAN", "starting_structure": "a measured one from the Crystallography Open Database"}, "ground_state": {"method": "r²SCAN", "program": "our DFT code", "energy_above_hull_meV_per_atom": 0, "magnetic_order": "none"}, "run_times": {"this_property": ["Our DFT code, r²SCAN single point with Bader charges (2 atoms, 1,024 k-points): 3 s on 4 vCPUs (AMD EPYC)."]}}